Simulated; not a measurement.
{"formula": "TlNpBr6", "space_group": "C2/m", "property": "refractive index and optical absorption", "method": {"name": "r²SCAN+rVV10 by independent particles, moved to HSE06's gap, without excitons, local fields, phonons or spin–orbit coupling", "program": "dft", "known_error": "We have no test on magnets, and in our tests on 54 other crystals with direct gaps over 1.2 eV, it missed the refractive index measured below the gap by 3% on average."}, "notes": ["Spin–orbit coupling, which is left out, splits a partly filled f shell, and may change the gap and this spectrum markedly.", "The onsets share the error of HSE06's gap. We have no test on such magnets, and in our tests on four magnetic dioxides of actinides HSE06 missed the measured gap by 0.3 eV on average.", "The remaining notes are on the crystal's structure and ground state.", "A partly filled 5f shell has several states in r²SCAN, and a calculation can end in one that is up to 0.1 eV per atom above the lowest, with another gap and another ranking of the magnetic orders.", "The ground state's moments on neptunium are the spins alone, without the orbital moments that spin–orbit coupling brings. The real moments on neptunium, and their order, may be quite different, or they may vanish.", "r²SCAN puts the filled 5f levels of neptunium too high and the empty ones too low, so the real gap may be much wider than r²SCAN's, as it was by 1.5 to 2 eV in our tests of three dioxides.", "The ground state's two gaps alone don't show whether spin–orbit coupling has inverted the bands.", "With spin–orbit coupling a gap in r²SCAN+rVV10 is usually too narrow, unless the bands are inverted, so it needn't be nearer the real one than the gap without.", "r²SCAN+rVV10 can choose the wrong magnetic order, or give one to a crystal that really has none."], "caution": "Some of these results are doubtful; see the notes after them.", "values": {"refractive_index_at_long_wavelengths": 2.16, "electronic_permittivity": 4.68, "refractive_index_at_589_nm": 2.49, "refractive_index_at_589_nm_by_polarisation": {"along b": 2.35, "nearly perpendicular to the ab plane": 2.45, "at 8° from a": 2.65}, "birefringence_at_long_wavelengths": 0.12, "birefringence_at_589_nm": 0.302, "abbe_number": null, "onset_of_direct_absorption_at_1_per_μm_eV": 2.22, "onset_above_band_gap_eV": 0.46, "onset_of_direct_absorption_at_10_per_μm_eV": 2.37, "direct_absorption_at_589_nm_per_μm": 0.52, "efficiency_of_an_ideal_solar_cell_0.5_μm_thick_by_direct_absorption_percent": 17.9}, "structure": {"cell": {"a": 7.915, "b": 10.909, "c": 6.769, "beta": 104.33}, "sites": [["Tl", "2a", 0, 0, 0], ["Np", "2d", 0, 0.5, 0.5], ["Br", "4i", 0.2189, 0, 0.651], ["Br", "8j", 0.1465, 0.3285, 0.7726]], "relaxed_in": "r²SCAN+rVV10", "starting_structure": "a calculated one from the Alexandria database"}, "ground_state": {"method": "r²SCAN+rVV10", "program": "dft", "energy_above_hull_meV_per_atom": 61, "magnetic_order": "antiferromagnetic"}, "notes_on_the_results": {"notes": ["Every transition is moved up by 0.99 eV, which makes the least direct gap 1.86 eV, as in HSE06. The band gap in HSE06 is 1.75 eV, and without phonons nothing is absorbed between the two.", "The transition across r²SCAN+rVV10's least direct gap is forbidden or nearly so: its Kane energy 2|p|²/m is under 0.01 eV. No transition at that point up to 3.0 eV higher has a mean Kane energy of 1 eV.", "Direct absorption that is under 1 per μm, but can still matter in a thick piece, begins at the least direct gap of 1.86 eV.", "Some polarisation reaches 1 per μm at 1.92 eV, but from 2.03 to 2.20 eV none does, and only at 2.23 eV do they all. The first polarisation lies nearly perpendicular to the bc plane and the last at 47° from a, 29° apart. In between, the strongest absorption falls back to 0.71 per μm, at 2.15 eV.", "Up to 9 eV, the mean ε₂, smoothed by 0.1 eV, has peaks of 3.0 at 2.5 eV, 3.2 at 3.3 eV and 5.1 at 6.8 eV.", "Light of 589 nm lies above the direct gap, so the index there is the real part of a complex one, which we haven't tested and which can change fast with the wavelength. The mean index doesn't rise from 656 nm to 486, where it is 2.41 and 2.31, so it has no Abbe number.", "Sunlight (AM1.5G) offers 20.9 mA/cm² above the band gap of 1.75 eV, of which a film 500 nm thick on a mirror, with no reflection at its front, absorbs 13.4 by direct transitions. With only the radiative loss of a perfect absorber with that gap, a film's efficiency would be 17.9%. That is as uncertain as the absorption near the edge.", "The shift exceeds the gap that it corrects, so the strength of the absorption near the edge is uncertain. Where that absorption is strong, the index is uncertain too, even at long wavelengths. In a magnet one shift for all transitions is crude, and those within an ion's own shell, which colour many such crystals, are missing. Local fields would lower the index and the absorption most for light polarised perpendicular to its layers. In our tests on four layered semiconductors, that index less the one within the layers was 0.2 to 0.6 too high, so a large birefringence may be half the real one, and a small one many times too small or of the wrong sign. With Tl and Np, spin–orbit coupling could lower the edge by anything from almost nothing to about 1.2 eV, and no value from this spectrum is corrected for that. If p, d or f levels of Tl and Np form a band edge, spin–orbit coupling mixes them, which can brighten a weak or forbidden transition, though not one that parity forbids, and can shrink the spread between polarisations. r²SCAN+rVV10 misplaces the f levels of Np, so the transitions from or to them are unreliable.", "A weaker band lies below the main absorption, and the onset at 1 per μm may be either's.", "The remaining notes are on the crystal's structure and ground state.", "The crystal's relaxation moved far from the starting structure."]}, "run_times": {"this_property": ["HSE06 single point with band energies, 2 runs (16 atoms, 12 k-points, bands at 5 k-points, spin-polarised): 11 to 14 min each on 16 vCPUs (Intel Xeon).", "PBEsol+U single point, 2 runs (16 atoms, 9 k-points, spin-polarised): 26 to 41 s each on 4 vCPUs (Intel Xeon).", "PBEsol+U search for the lowest filling of the orbitals (16 atoms, 9 k-points, spin-polarised, light settings): 2.4 min on 4 vCPUs (Intel Xeon).", "r²SCAN+rVV10 single point with independent-particle optics, 2 runs (16 atoms, 72 k-points, spin-polarised): 1.8 min (1 k-point for the optics, 51 empty bands) and 14 min (121 empty bands, k·p interpolation between the k-points) on 16 vCPUs (Intel Xeon).", "Together these used 11 vCPU-hours."]}}